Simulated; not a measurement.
{"formula": "RbCoZrS3", "space_group": "P2_1/m", "property": "relaxed structure and formation energy", "method": {"name": "r²SCAN", "program": "dft", "known_error": "On compounds other than oxides and halides in our tests, it missed measured formation enthalpies by 0.06 eV per atom and volumes by 1.6% on average. Its competing phases and elements may have used any of our builds. Put on one zero, their energies agreed within 0.13 meV per atom in nine of ten, but about one magnetic run in fifty ended in another state."}, "notes": ["A learned potential took the relaxation's first steps, and DFT finished it. No distortion of lower symmetry was looked for, except any that an order of spins or orbitals brings, so the crystal may be unstable against one.", "The hull is built from a list of measured and predicted phases of these elements, in the same method. Most of those were relaxed by a learned potential and then loosely by DFT, which in a few left the potential's cell as it was.", "In our tests the cohesive energies of 22 transition metals missed by 0.4 eV per atom on average, and a compound carries its elements' errors in proportion.", "A label such as S1 counts that element's sites, in the structure's order.", "Our list of phases has no other structure of this formula, so none was compared.", "r²SCAN's large moments can open a gap in a chalcogenide or pnictide of Fe, Co or Ni that is really a metal, as FeSe is, though a real gap may also be over twice as wide.", "r²SCAN can choose the wrong magnetic order, or give one to a crystal that really has none."], "values": {"formation_energy_eV_per_atom": -1.447, "energy_above_hull_meV_per_atom": 0, "cohesive_energy_eV_per_atom": 4.78, "band_gap_eV": 0.56, "gap_is_direct": false, "least_direct_gap_eV": 0.63, "density_g_per_cm3": 3.9, "volume_Å3_per_atom": 23.53, "magnetic_order": "antiferromagnetic", "kind_of_order_is_decided_in_this_method": true, "net_moment_μB_per_formula_unit": 0.0, "dimensions_of_bonding": 3, "is_polar": false, "nearest_neighbours_Å": {"Co–S": 2.28, "Zr–S": 2.53, "Rb–S": 3.29}, "neighbours": {"Rb": "7 S at 3.29 to 3.40 Å", "Co": "4 S (1 at 2.28, 1 at 2.34 and 2 at 2.35 Å), 2 Co at 2.68 Å and 2 Zr at 2.97 Å [CoS₄ tetrahedron, angles 105 to 111°]", "Zr": "6 S at 2.53 to 2.67 Å and 2 Co at 2.97 Å [ZrS₆ octahedron, angles 83 to 97°]", "S1": "1 Co at 2.28 Å, 2 Zr at 2.58 Å and 3 Rb (1 at 3.37 and 2 at 3.39 Å)", "S2": "3 Zr (2 at 2.61 and 1 at 2.67 Å) and 2 Rb at 3.29 Å", "S3": "3 Co (1 at 2.34 and 2 at 2.35 Å), 1 Zr at 2.53 Å and 2 Rb at 3.40 Å"}, "shortest_distances_of_other_pairs_Å": {"Rb–Rb": 3.72, "Zr–Zr": 3.72, "Rb–Co": 3.95}, "lowest_mixture_of_other_formulas": [{"formula": "Rb2ZrS3", "space_group": "C2/c", "share_of_atoms": 0.429, "formation_energy_eV_per_atom": -1.733, "structure_is_from": "Alexandria"}, {"formula": "RbZr4S8", "space_group": "R-3m", "share_of_atoms": 0.309, "formation_energy_eV_per_atom": -1.845, "structure_is_from": "Alexandria"}, {"formula": "CoS", "space_group": "F-43m", "share_of_atoms": 0.191, "formation_energy_eV_per_atom": -0.51, "structure_is_from": "our own calculations"}, {"formula": "Co", "share_of_atoms": 0.071}], "energy_above_that_mixture_meV_per_atom": -36}, "structure": {"cell": {"a": 8.825, "b": 3.722, "c": 9.377, "beta": 113.52}, "sites": [["Rb", "2e", 0.2262, 0.25, 0.2491], ["Co", "2e", 0.0806, 0.25, 0.6063], ["Zr", "2e", 0.6871, 0.25, 0.1627], ["S", "2e", 0.1231, 0.25, 0.8623], ["S", "2e", 0.5268, 0.25, 0.8542], ["S", "2e", 0.7954, 0.25, 0.4562]], "relaxed_in": "r²SCAN", "before_relaxation": {"source": "a calculated one from the Alexandria database", "space_group": "P2_1/m", "cell": {"a": 8.938, "b": 3.695, "c": 9.376, "beta": 114.37}, "sites": [["Rb", "2e", 0.2187, 0.25, 0.2441], ["Co", "2e", 0.0864, 0.25, 0.5983], ["Zr", "2e", 0.6857, 0.25, 0.1629], ["S", "2e", 0.1242, 0.25, 0.856], ["S", "2e", 0.529, 0.25, 0.8514], ["S", "2e", 0.8104, 0.25, 0.4656]]}}, "notes_on_the_results": {"notes": ["Through its 4 S, Co shares edges with 2 Co and 2 Zr, and corners with 2 Co (Co–S–Co 105°) and 1 Zr. Through its 6 S, Zr shares edges with 2 Co and 4 Zr, and a corner with 1 Co. That count leaves out Rb.", "The formation energy is relative to bcc Rb, ferromagnetic fcc Co (lower in r²SCAN than its usual form), ω-Zr (lower in r²SCAN than its usual form) and orthorhombic S₈.", "The relaxed crystal is itself among the listed phases, one from Alexandria.", "Against the structure on which the magnetic orders were first compared, the lowest one's relaxation shifts atoms by up to 0.10 Å.", "The band gap is indirect, from a point near k = (0.1, 0.1, 0.12) to the zone-boundary point k = (0, 0, 0.5). The least direct gap lies at the zone-boundary point k = (0, 0, 0.5). Here k is in the reciprocal axes of the conventional cell."]}, "run_times": {"relaxation_and_ground_state": ["The learned potential PET-OMat, first guess at the structure, which DFT may not use (12 atoms): 9 s on 4 vCPUs (AMD EPYC).", "r²SCAN single point, 2 runs (12 atoms): 28 s (120 k-points, light settings) and 37 s (40 k-points, spin-polarised) on 4 vCPUs (Intel Xeon).", "r²SCAN single point, 13 runs (spin-polarised): from 6 s (12 atoms, 128 k-points, light settings) to 65 s (24 atoms, 64 k-points, light settings) on 16 vCPUs, summing to 5.3 min.", "r²SCAN relaxation, 2 runs (12 atoms, spin-polarised): 32 s (72 k-points, 6 steps) and 33 s (144 k-points, 5 steps) on 16 vCPUs (Intel Xeon).", "r²SCAN single point with band energies, 3 runs (12 atoms, 144 k-points, spin-polarised): from 19 s (bands at 37 k-points) to 65 s (bands at 162 k-points) on 16 vCPUs, summing to 2.1 min.", "Together these used 2.3 vCPU-hours."]}}